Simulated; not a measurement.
{"formula": "Y4Pd2Ag", "space_group": "R-3m", "property": "plasma frequency and Fermi velocity", "method": {"name": "r²SCAN", "program": "The DFT code and BoltzTraP2 26.3.1", "known_error": "In our tests on 28 metals, its plasma frequencies missed the measured ones by 13% in the median and were mostly too high, most of all in the magnets Fe and FeSn, at 1.7 and 2.6 times the measured."}, "notes": ["BoltzTraP2 interpolated the bands from 396 irreducible k-points. The sums over the Fermi surface are at 300 K, without spin–orbit coupling. The plasma frequency is Drude's, unscreened. All electrons are taken to have one mean free path λ, which isn't calculated. Correlations that make electrons heavier are left out."], "structure": {"cell": {"a": 4.977, "c": 24.103}, "sites": [["Y", "6c", 0, 0, 0.1278], ["Y", "6c", 0, 0, 0.3785], ["Pd", "6c", 0, 0, 0.2501], ["Ag", "3a", 0, 0, 0]], "relaxed_in": "r²SCAN", "starting_structure": "a calculated one from the Alexandria database"}, "values": {"plasma_frequency_eV": 3.71, "rms_fermi_velocity_1e5_m_per_s": 4.53, "resistivity_times_mean_free_path_1e-16_ohm_m2": 16.9, "lowest_plasma_frequency_eV": 3.63, "highest_plasma_frequency_eV": 3.86, "resistivity_times_mean_free_path_along_best_axis_1e-16_ohm_m2": 15.4, "resistivity_times_mean_free_path_along_worst_axis_1e-16_ohm_m2": 17.7}, "ground_state": {"method": "r²SCAN", "program": "dft", "energy_above_hull_meV_per_atom": 81, "magnetic_order": "none"}, "notes_on_the_results": {"notes": ["The plasma frequency is 3.63 eV in the ab plane and 3.86 along c, with a root mean square of 3.71. On their own k-mesh, these sums have 0.63 states per eV and atom at the Fermi level.", "The resistivity times λ is 17.7 × 10⁻¹⁶ Ω m² in the ab plane and 15.4 along c, with a harmonic mean of 16.9."]}, "run_times": {"this_property": ["r²SCAN single point with band energies, 2 runs (7 atoms, 256 k-points): 16 s (bands at 58 k-points) and 32 s (bands at 132 k-points) on 4 vCPUs (Intel Xeon).", "r²SCAN single point with band energies, 3 runs (7 atoms, 256 k-points): from 14 s (bands at 396 k-points) to 20 s (bands at 320 k-points) on 16 vCPUs, summing to 49 s.", "BoltzTraP2, band interpolation and Boltzmann transport, 3 runs (7 atoms, 5 bands): from 3 s (58 irreducible k-points) to 6 s (396 irreducible k-points) on 4 vCPUs (AMD EPYC), summing to 13 s.", "Together these used 17 vCPU-minutes."]}}